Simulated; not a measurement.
{"material": "amorphous Ta₆₂Zr₂₇Si₆Ba₅ oxide", "nominal_atomic_percent": {"Ba": 1.53, "O": 69.33, "Si": 1.84, "Ta": 19.02, "Zr": 8.28}, "how_its_cells_were_made": "The learned potential PET-MAD-S 1.6 cooled 6 melts of about 100 atoms (starting temperature 4100 to 4500 K) at 91 to 98 K/ps, with its pressure corrected to DFT's, to 45% of their starting temperature, and then to 300 K in a few ps. VASP, in r²SCAN+rVV10 without spin, then relaxed each glass's atoms and volume at 0 K. Springs kept the hot anions from pairing. So fast a quench leaves more disorder than a real glass has, and the composition may really crystallise or unmix.", "cells": 6, "density": {"method": "The volume that VASP's r²SCAN+rVV10 gave after the learned potential's quench.", "known_error": "It was 4% from the measured density (root mean square) in 45 oxide glasses and dense films.", "g_per_cm3": 6.66}, "thermal_conductivity": {"method": "Calculated by the harmonic theory of Allen and Feldman, in r²SCAN+rVV10 without spin, by our plane-wave PAW DFT code. That relaxed each cell's atoms again at its volume, to 0.003 eV/Å, and found its force constants by perturbation theory, at 500 eV and Γ. They were interpolated to 4×4×4 wavevectors, with the long-ranged forces of the Born charges. A mode's diffusivity sums its couplings to the others by the heat flux, and we gave that sum's delta function a Gaussian's standard deviation of 1.1 meV, which is four spacings of the lower half of the modes. The modes have Bose–Einstein statistics, and the structure is frozen at every temperature. Anharmonicity, the long free paths of sound waves, any electrons' heat and a film's interfaces are left out.", "known_error": "It usually reads low, and it failed its check on films. For about 55 bulk oxide glasses at room temperature, it gave a median 0.8 of the measured value, and 0.65 to 1.1 for eight in ten. About a quarter of those were measured as diffusivities, which we multiplied by our own heat capacities. For 19 oxide and nitride films the median was 0.8 too, but that range was 0.5 to 1.6, and it predicted the changes between one laboratory's films no better than assuming none. In–Zn and In–Ga–Zn oxides read 0.45 to 0.75, and no oxide of Hf or Zr could be checked. Other temperatures are nearly unchecked, and the cold values can be much lower still, as Si₃N₄'s was at 100 K.", "numerical_tests": "In tests on three to fourteen oxide cells each, other k-points, a higher cutoff or HSE06 moved the value at 300 K by under 2%. Twice the atoms moved Al₂O₃'s by 2%, and SiO₂'s by −1 ± 8%. VASP's force constants, with our own sum, agreed within 3% in two cells.", "cautions": ["Some of these results are doubtful; see the notes after them."], "at_300_k_w_per_m_k": 0.679, "its_standard_error_over_the_cells": 0.01, "by_cell_at_300_k_w_per_m_k": {"1": 0.645, "2": 0.718, "3": 0.655, "4": 0.71, "5": 0.689, "6": 0.66}, "thermal_diffusivity_at_300_k_mm2_per_s": 0.309, "by_temperature_w_per_m_k": {"100 K": 0.353, "150 K": 0.476, "200 K": 0.565, "250 K": 0.631, "300 K": 0.679, "400 K": 0.743, "500 K": 0.78, "600 K": 0.803}, "notes_on_the_results": {"cautions": ["In cell 4, some interpolated modes away from Γ are imaginary, and are left out."]}}, "minimum_thermal_conductivity": {"method": "Cahill and Pohl's formula, for comparison, with the speeds of sound from Voigt's averages of VASP's r²SCAN+rVV10 elastic constants. For those a learned potential proposed how the ions follow a strain.", "known_error": "For about 75 oxides and nitrides, the value at 300 K was a median 1.0 times the measured one, and 0.7 to 1.6 for eight in ten. Such cells' Young's moduli average about a fifth under the measured ones, so the speeds are probably a tenth low.", "longitudinal_and_transverse_speeds_km_per_s": [4.23, 2.28], "at_300_k_w_per_m_k": 0.78, "at_high_temperature_w_per_m_k": 0.85}, "thermodynamics": {"method": "Our harmonic sums over the same r²SCAN+rVV10 modes of our DFT code, at constant volume.", "known_error": "They weren't checked against measurements. They leave out anharmonicity, expansion, the glass transition and the configurational entropy.", "heat_capacity_j_per_g_k": {"100 K": 0.143, "150 K": 0.21, "200 K": 0.262, "250 K": 0.301, "300 K": 0.33, "400 K": 0.37, "500 K": 0.393, "600 K": 0.408}, "vibrational_entropy_at_300_k_j_per_k_and_mole_of_atoms": 20.2, "zero_point_energy_mev_per_atom": 71.7}, "vibrations": {"method": "Our sums over the same harmonic r²SCAN+rVV10 modes and Allen–Feldman diffusivities of our DFT code, with the cells pooled. A participation ratio is 1 where all atoms share a mode's energy equally.", "known_error": "They weren't checked against measurements. In four cells of various glasses, VASP's wavenumbers agreed within about 5 cm⁻¹ (root mean square). So small a cell describes the lowest band poorly, and overstates a localised mode's participation ratio.", "columns": ["per cent of the modes", "their mean diffusivity in mm²/s", "per cent of the conductivity at 300 K", "their mean participation ratio at Γ", "per cent of the infrared intensity at Γ, by the Born charges of every cell"], "by_wavenumber_per_cm": {"0 to 100": [11.0, 0.501, 23.9, 0.23, 0.8], "100 to 200": [17.3, 0.334, 24.2, 0.35, 4.3], "200 to 300": [16.8, 0.287, 18.7, 0.39, 13.5], "300 to 400": [13.8, 0.264, 12.7, 0.34, 14.7], "400 to 500": [12.0, 0.211, 7.7, 0.27, 15.3], "500 to 600": [8.0, 0.223, 4.5, 0.19, 14.9], "600 to 700": [7.9, 0.243, 4.0, 0.2, 17.9], "700 to 800": [4.5, 0.319, 2.4, 0.21, 8.3], "800 to 900": [4.3, 0.256, 1.4, 0.18, 4.7], "900 to 1000": [3.4, 0.132, 0.5, 0.1, 3.5], "1000 to 1100": [1.1, 0.087, 0.1, 0.04, 2.0], "1100 to 1200": [0.1, 0.002, 0.0, 0.03, 0.0]}}, "dielectric_response": {"method": "Perturbation theory in r²SCAN+rVV10 by our DFT code, on a shifted 2×2×2 mesh, with the ions' part from the harmonic modes at Γ. One soft mode can dominate that part in a cell, so these are medians over every cell.", "known_error": "These weren't themselves checked against measurements. In 356 oxide cells both constants were a median 2% above those of a method in VASP, whose static constant erred by about 25% against measured oxides. That one was 1.6 to 1.8 times too high for five of nine films with much La or Zr, and only 0.4 to 0.6 of the four highest measured constants, those of Nb₂O₅, SrTa₂O₆, LaLuO₃ and a bismuth borate.", "electronic_dielectric_constant": 4.09, "static_dielectric_constant": 18.0, "mean_born_charges_e": {"Ba": 2.93, "O": -2.42, "Si": 4.05, "Ta": 5.87, "Zr": 5.28}}, "run_times": ["r²SCAN+rVV10 relaxation, perturbation theory with a field and Allen–Feldman sums in our DFT code, 6 runs (97 to 102 atoms): 531 to 668 s each on 16 vCPUs (AMD EPYC)."]}